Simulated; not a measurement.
{"formula": "GdN", "space_group": "Fm-3m", "property": "relaxed structure and ground state", "method": {"name": "r²SCAN0", "program": "dft", "in_general": "The crystal is relaxed with density functional theory in a plane-wave PAW code, using r²SCAN0, a hybrid of r²SCAN with a quarter of exact exchange, with spin. DFT starts from a learned potential's guess (PET-MAD or PET-OMat) where that lies near the starting structure, and from the starting structure too where the guess goes far. A few collinear magnetic orders are tried wherever a moment survives, and the relaxation keeps the starting symmetry unless such an order lowers it. All this is at 0 K, for perfectly ordered crystals, without zero-point energy, spin–orbit coupling, a Hubbard U or long-range dispersion forces. Here r²SCAN relaxes each crystal first and searches its magnetic orders. r²SCAN0 then relaxes it again on a coarser k-mesh, and its energy is corrected to the usual mesh by the change that r²SCAN shows between the two. In HSE06, where we tested it, that leaves an error of about 2 meV per atom in an insulator, and up to 20 in a metal. Where both functionals give a crystal no moments and a gap of over 0.15 eV, and r²SCAN shows that the coarser mesh displaces its structure, that is corrected in the same way."}, "structure": {"cell": {"a": 4.978}, "sites": [["Gd", "4a", 0, 0, 0], ["N", "4b", 0.5, 0.5, 0.5]], "relaxed_in": "r²SCAN0", "starting_structure": "a measured one from the Crystallography Open Database", "before_relaxation": {"space_group": "Fm-3m", "cell": {"a": 4.999}, "sites": [["Gd", "4a", 0, 0, 0], ["N", "4b", 0.5, 0.5, 0.5]]}}, "values": {"volume_Å3_per_atom": 15.42, "density_g_per_cm3": 9.22, "formation_energy_eV_per_atom": -1.746, "band_gap_eV": 0.79, "least_direct_gap_eV": 1.29, "magnetic_order": "ferromagnetic", "net_spin_moment_μB_per_formula_unit": 7.0, "largest_atomic_spin_moment_μB": 6.97}, "measured": ["Measured at an unlisted temperature: a = 4.999 Å (Wyckoff, Crystal Structures, volume 1, 1963; COD 9008638). The relaxed volume is 1.2% smaller."], "notes_on_the_results": {"notes": ["Relaxed GdN: space group Fm-3m, 2 atoms in the primitive cell, 15.42 Å³ per atom, 9.22 g/cm³", "Neighbours: Gd has 6 N at 2.49 Å and 12 Gd at 3.52 Å [GdN₆ octahedron]. N has 6 Gd at 2.49 Å.", "Formation energy: −1.746 eV per atom, from hcp Gd (space group P6_3/mmc, antiferromagnetic in the lowest state that our search found in r²SCAN0, unlike the real metal) and N₂ molecules.", "Magnetism: ferromagnetic, with a net moment of 7.00 μB per formula unit (μ₀M = 2.646 T). The pairs that N bridges at over 140° are Gd–N–Gd at 4.98 Å (180°). The moments within atomic spheres, whose radii are about 0.4 of each atom's shortest bond and so grow with it, are Gd 6.97, N −0.15 μB. r²SCAN searched the magnetic orders from six collinear starts, and its best with opposed spins was then relaxed in r²SCAN0 too. In r²SCAN0 that lies 8.1 meV per Gd above parallel spins. r²SCAN ranked the orders without a gap, which changes the couplings, so an order that wasn't tried in r²SCAN0 may lie lower. In r²SCAN itself, the best order with opposed spins lies 10.4 meV per Gd above parallel spins.", "r²SCAN had relaxed the crystal to 15.38 Å³ per atom.", "Band gap (r²SCAN0): 0.79 eV, indirect, from Γ to X. Both edges belong to the majority spin. The least direct gap within one spin is 1.29 eV, at X. On this structure r²SCAN has no gap."]}, "run_times": {"this_calculation": ["r²SCAN single point, 10 runs (spin-polarised): from 2 s (2 atoms, 7×7×7 k-mesh) to 19 s (8 atoms, 432 k-points, light settings) on 4 vCPUs (AMD EPYC), summing to 97 s.", "r²SCAN single point, 2 runs (spin-polarised): 14 s (4 atoms, 4,000 k-points) and 22 s (8 atoms, 2,048 k-points) on 16 vCPUs (AMD EPYC).", "r²SCAN relaxation, 3 runs (2 atoms, spin-polarised): from 15 s (19×19×19 k-mesh, 2 steps) to 27 s (8,192 k-points, 4 steps) on 4 vCPUs (AMD EPYC), summing to 58 s.", "r²SCAN relaxation, 2 runs (spin-polarised, 5 steps): 44 s (4 atoms, 4,096 k-points) and 1.9 min (8 atoms, 2,048 k-points) on 16 vCPUs (AMD EPYC).", "r²SCAN+U single point, 12 runs (spin-polarised): from 2 s (2 atoms, 7×7×7 k-mesh) to 24 s (8 atoms, 432 k-points, light settings) on 4 vCPUs (AMD EPYC), summing to 1.8 min.", "r²SCAN+U single point, 2 runs (spin-polarised): 20 s (4 atoms, 4,096 k-points) and 22 s (8 atoms, 2,048 k-points) on 16 vCPUs (AMD EPYC).", "r²SCAN+U search for the lowest filling of the orbitals, 2 runs (2 atoms, 4×4×4 k-mesh, spin-polarised, light settings): 1 to 2 s each on 4 vCPUs (AMD EPYC).", "r²SCAN0 single point, 6 runs (spin-polarised): from 7 s (2 atoms, 8×8×8 k-mesh) to 8.0 min (4 atoms, 864 k-points) on 16 vCPUs, summing to 11 min.", "PBEsol+U single point, 6 runs (spin-polarised): from 1 s (2 atoms, 4×4×4 k-mesh) to 3 s (4 atoms, 32 k-points) on 4 vCPUs (AMD EPYC), summing to 10 s.", "PBEsol+U search for the lowest filling of the orbitals, 3 runs (spin-polarised, light settings): from 1 s (2 atoms, 4×4×4 k-mesh) to 2 s (4 atoms, 32 k-points) on 4 vCPUs (AMD EPYC), summing to 4 s.", "r²SCAN0 relaxation, 2 runs (spin-polarised, 4 steps): 3.1 min (2 atoms, 12×12×12 k-mesh) and 6.8 min (4 atoms, 864 k-points) on 16 vCPUs (AMD EPYC).", "r²SCAN single point with band energies, 5 runs (2 atoms, 19×19×19 k-mesh, spin-polarised): from 9 s (bands at 8 k-points) to 15 s (bands at 693 k-points) on 4 vCPUs (AMD EPYC), summing to 55 s.", "r²SCAN0 single point with band energies, 2 runs (2 atoms, 8×8×8 k-mesh, bands at 2 k-points, spin-polarised): 13 to 17 s each on 16 vCPUs (AMD EPYC).", "Together these used 7.3 vCPU-hours."]}}